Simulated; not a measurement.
{"formula": "Ag2S", "space_group": "Cmcm", "property": "band gap", "method": {"name": "HSE06, without phonons or spin–orbit coupling, but for the values that name the coupling", "program": "dft", "known_error": "In our tests on 80 compounds of Cu or Ag, HSE06 missed the measured gap by 0.35 eV on average, and was usually too narrow."}, "notes": ["HSE06's band edges were sought on its k-mesh, at points where the ground state's bands lie at or near their edges, and where its own levels pointed to a narrower gap. So a place that symmetry doesn't fix is usually taken from those bands, and is only rough.", "Coordinates of k are in the reciprocal axes of the conventional cell."], "caution": "The crystal's structure or ground state is in some doubt; see the notes after the results.", "structure": {"cell": {"a": 4.76, "b": 6.963, "c": 7.378}, "sites": [["Ag", "4a", 0, 0, 0], ["Ag", "4c", 0, 0.387, 0.25], ["S", "4c", 0, 0.775, 0.25]], "relaxed_in": "r²SCAN", "starting_structure": "a calculated one from the Materials Project"}, "values": {"band_gap_eV": 2.09, "gap_type": "indirect", "valence_top_at": "zone-boundary point k = (0.5, 0.5, 0)", "conduction_bottom_at": "near k = (0, 0.08, 0)", "least_direct_gap_eV": 2.25, "least_direct_gap_at": "near k = (0, 0.08, 0)", "band_gap_with_spin_orbit_eV": 2.08}, "measured": ["Measured on Ag2S (monoclinic phase I (distorted anti-PbCl2 type), P21/c): band gap 0.9 eV (synchrotron IR transmission).", "Measured on Ag2S (P21/c): band gap 1.14 eV.", "Measured on Ag2S (P21/c): band gap 1.0 eV (300 K).", "Measured on Ag2S (P21/c): band gap 0.9 eV (300 K).", "Measured on Ag2S (P21/c): band gap 1.1 eV (approximate).", "Measured on Ag2S (P21/c): band gap 1.1 eV."], "ground_state": {"method": "r²SCAN", "program": "dft", "energy_above_hull_meV_per_atom": 0, "band_gap_eV": 1.49, "magnetic_order": "none"}, "notes_on_the_results": {"notes": ["The gap with spin–orbit coupling is HSE06's, less the 0.01 eV that the coupling takes from the gap in r²SCAN on this structure.", "The remaining notes are on the crystal's structure and ground state.", "The crystal's relaxation began in space group C2/m with 6 atoms in the primitive cell, and ended within 0.03 Å of the higher symmetry of space group Cmcm.", "Only estimates put some other structures of this formula higher, so one may still be lower. They rest partly on a stored DFT result in the DFT code's r²SCAN+rVV10, shifted by a fit to the scale of the DFT code's r²SCAN, and partly on a structure that a learned potential relaxed, and DFT didn't."]}, "run_times": {"this_property": ["HSE06 single point with band energies (6 atoms, 147 k-points, bands at 8 k-points): 11 s on 16 vCPUs (AMD EPYC).", "r²SCAN+SOC single point with band energies (6 atoms, 75 k-points, with a search for the band edges over many further k-points): 7 s on 16 vCPUs (AMD EPYC).", "Together these used 4.8 vCPU-minutes.", "Of these, the runs added for a study of the band edges with spin–orbit coupling (methods run: r²SCAN+SOC) used 1.9 vCPU-minutes.", "A calculation may also rest on runs that weren't added for it."]}}